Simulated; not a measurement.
{"series": "Responses to fields and strains: AlN with n Zn on cation sites and n Ti on cation sites, in a cell of 48 formula units, as a film at -2% strain", "what_changes": "the number n", "about": "These values are gathered from the members' own records, and the series may have further members that aren't given here. A pair of members is compared in the methods that have both. The methods disagree on it if two put it in opposite orders, each by more than any stated margin, and it's otherwise too close to tell if one is within that margin. Signs are counted likewise. A percentage is null where the mean size is within the margin. Agreement between methods doesn't show that they're right.", "quantities": [{"quantity": "the wurtzite phase's static permittivity along c", "methods_and_checks": ["DFT, for one domain at 0 K, from structures that the learned potential PET-MAD proposed. Each functional has its own relaxations. Against measurements, the static permittivity of stress-free cells in r²SCAN+rVV10 had errors of −35 to +15% (9 values) in AlN and its alloys."], "members": [{"member": "n = 0 (Al48N48)", "r²SCAN+rVV10": 8.81, "r²SCAN": 8.84, "PBEsol": 9.41, "LDA": 9.16}, {"member": "n = 4 (Al40Zn4Ti4N48)", "r²SCAN+rVV10": 10.71, "r²SCAN": 10.76, "PBEsol": 11.47, "LDA": 11.19}, {"member": "n = 8 (Al32Zn8Ti8N48)", "r²SCAN+rVV10": 11.46, "r²SCAN": 11.52, "PBEsol": 12.33, "LDA": 12.04}], "agreement": {"margin": 0.05, "all methods": {"on_each_member's_sign": {"agree": 3, "disagree": 0}, "on_each_pair's_order": {"agree": 3, "disagree": 0}}, "r²SCAN against r²SCAN+rVV10": {"on_each_member's_sign": {"agree": 3, "disagree": 0}, "on_each_pair's_order": {"agree": 3, "disagree": 0}, "mean_difference": 0.0467, "mean_absolute_difference_as_percent_of_the_mean_size": 0.5, "mean_absolute_difference_in_changes_between_members_as_percent_of_their_mean_size": 1.1}, "PBEsol against r²SCAN+rVV10": {"on_each_member's_sign": {"agree": 3, "disagree": 0}, "on_each_pair's_order": {"agree": 3, "disagree": 0}, "mean_difference": 0.743, "mean_absolute_difference_as_percent_of_the_mean_size": 7.2, "mean_absolute_difference_in_changes_between_members_as_percent_of_their_mean_size": 10.2}, "LDA against r²SCAN+rVV10": {"on_each_member's_sign": {"agree": 3, "disagree": 0}, "on_each_pair's_order": {"agree": 3, "disagree": 0}, "mean_difference": 0.47, "mean_absolute_difference_as_percent_of_the_mean_size": 4.6, "mean_absolute_difference_in_changes_between_members_as_percent_of_their_mean_size": 8.7}}}, {"quantity": "the wurtzite phase's e33, in C/m²", "methods_and_checks": ["DFT, for one domain at 0 K, from structures that the learned potential PET-MAD proposed. Each functional has its own relaxations. Against measurements, the constants e of stress-free cells in r²SCAN+rVV10 had errors of −13 to +24% (14 values) in AlN and its alloys."], "members": [{"member": "n = 0 (Al48N48)", "r²SCAN+rVV10": 1.18, "r²SCAN": 1.13, "PBEsol": 1.24, "LDA": 1.3}, {"member": "n = 4 (Al40Zn4Ti4N48)", "r²SCAN+rVV10": 1.29, "r²SCAN": 1.24, "PBEsol": 1.36, "LDA": 1.43}, {"member": "n = 8 (Al32Zn8Ti8N48)", "r²SCAN+rVV10": 1.1, "r²SCAN": 1.04, "PBEsol": 1.16, "LDA": 1.25}], "agreement": {"margin": 0.015, "all methods": {"on_each_member's_sign": {"agree": 3, "disagree": 0}, "on_each_pair's_order": {"agree": 3, "disagree": 0}}, "r²SCAN against r²SCAN+rVV10": {"on_each_member's_sign": {"agree": 3, "disagree": 0}, "on_each_pair's_order": {"agree": 3, "disagree": 0}, "mean_difference": -0.0533, "mean_absolute_difference_as_percent_of_the_mean_size": 4.5, "mean_absolute_difference_in_changes_between_members_as_percent_of_their_mean_size": 5.3}, "PBEsol against r²SCAN+rVV10": {"on_each_member's_sign": {"agree": 3, "disagree": 0}, "on_each_pair's_order": {"agree": 3, "disagree": 0}, "mean_difference": 0.0633, "mean_absolute_difference_as_percent_of_the_mean_size": 5.3, "mean_absolute_difference_in_changes_between_members_as_percent_of_their_mean_size": 5.3}, "LDA against r²SCAN+rVV10": {"on_each_member's_sign": {"agree": 3, "disagree": 0}, "on_each_pair's_order": {"agree": 3, "disagree": 0}, "mean_difference": 0.137, "mean_absolute_difference_as_percent_of_the_mean_size": 11.5, "mean_absolute_difference_in_changes_between_members_as_percent_of_their_mean_size": 15.8}}}, {"quantity": "the wurtzite phase's d33 with its plane clamped, in pm/V", "methods_and_checks": ["DFT, for one domain at 0 K, from structures that the learned potential PET-MAD proposed. Each functional has its own relaxations. Against measurements, the constants d of stress-free cells in r²SCAN+rVV10 had errors of −22 to +28% (9 values) in AlN and its alloys."], "members": [{"member": "n = 0 (Al48N48)", "r²SCAN+rVV10": 2.65, "r²SCAN": 2.56, "PBEsol": 3.0, "LDA": 3.0}, {"member": "n = 4 (Al40Zn4Ti4N48)", "r²SCAN+rVV10": 3.33, "r²SCAN": 3.2, "PBEsol": 3.77, "LDA": 3.8}, {"member": "n = 8 (Al32Zn8Ti8N48)", "r²SCAN+rVV10": 3.11, "r²SCAN": 2.93, "PBEsol": 3.51, "LDA": 3.6}], "agreement": {"margin": 0.05, "all methods": {"on_each_member's_sign": {"agree": 3, "disagree": 0}, "on_each_pair's_order": {"agree": 3, "disagree": 0}}, "r²SCAN against r²SCAN+rVV10": {"on_each_member's_sign": {"agree": 3, "disagree": 0}, "on_each_pair's_order": {"agree": 3, "disagree": 0}, "mean_difference": -0.133, "mean_absolute_difference_as_percent_of_the_mean_size": 4.4, "mean_absolute_difference_in_changes_between_members_as_percent_of_their_mean_size": 13.2}, "PBEsol against r²SCAN+rVV10": {"on_each_member's_sign": {"agree": 3, "disagree": 0}, "on_each_pair's_order": {"agree": 3, "disagree": 0}, "mean_difference": 0.397, "mean_absolute_difference_as_percent_of_the_mean_size": 13.1, "mean_absolute_difference_in_changes_between_members_as_percent_of_their_mean_size": 13.2}, "LDA against r²SCAN+rVV10": {"on_each_member's_sign": {"agree": 3, "disagree": 0}, "on_each_pair's_order": {"agree": 3, "disagree": 0}, "mean_difference": 0.437, "mean_absolute_difference_as_percent_of_the_mean_size": 14.4, "mean_absolute_difference_in_changes_between_members_as_percent_of_their_mean_size": 20.6}}}, {"quantity": "the wurtzite phase's thickness coupling kt², in %", "methods_and_checks": ["DFT, for one domain at 0 K, from structures that the learned potential PET-MAD proposed. Each functional has its own relaxations. Against measurements, the coupling of stress-free cells in r²SCAN+rVV10 had errors of −4 to +94% (7 values) in AlN and its alloys."], "members": [{"member": "n = 0 (Al48N48)", "r²SCAN+rVV10": 3.9, "r²SCAN": 3.6, "PBEsol": 4.3, "LDA": 4.6}, {"member": "n = 4 (Al40Zn4Ti4N48)", "r²SCAN+rVV10": 4.3, "r²SCAN": 4.0, "PBEsol": 4.8, "LDA": 5.2}, {"member": "n = 8 (Al32Zn8Ti8N48)", "r²SCAN+rVV10": 3.3, "r²SCAN": 2.9, "PBEsol": 3.6, "LDA": 4.0}], "agreement": {"margin": 0.15, "all methods": {"on_each_member's_sign": {"agree": 3, "disagree": 0}, "on_each_pair's_order": {"agree": 3, "disagree": 0}}, "r²SCAN against r²SCAN+rVV10": {"on_each_member's_sign": {"agree": 3, "disagree": 0}, "on_each_pair's_order": {"agree": 3, "disagree": 0}, "mean_difference": -0.333, "mean_absolute_difference_as_percent_of_the_mean_size": 8.7, "mean_absolute_difference_in_changes_between_members_as_percent_of_their_mean_size": 10.0}, "PBEsol against r²SCAN+rVV10": {"on_each_member's_sign": {"agree": 3, "disagree": 0}, "on_each_pair's_order": {"agree": 3, "disagree": 0}, "mean_difference": 0.4, "mean_absolute_difference_as_percent_of_the_mean_size": 10.4, "mean_absolute_difference_in_changes_between_members_as_percent_of_their_mean_size": 20.0}, "LDA against r²SCAN+rVV10": {"on_each_member's_sign": {"agree": 3, "disagree": 0}, "on_each_pair's_order": {"agree": 3, "disagree": 0}, "mean_difference": 0.767, "mean_absolute_difference_as_percent_of_the_mean_size": 20.0, "mean_absolute_difference_in_changes_between_members_as_percent_of_their_mean_size": 20.0}}}, {"quantity": "the wurtzite phase's C33, in GPa", "methods_and_checks": ["DFT, for one domain at 0 K, from structures that the learned potential PET-MAD proposed. Each functional has its own relaxations. Against measurements, the stiffness of stress-free cells in r²SCAN+rVV10 had errors of −16 to +14% (19 values) in AlN and its alloys."], "members": [{"member": "n = 0 (Al48N48)", "r²SCAN+rVV10": 444.0, "r²SCAN": 443.0, "PBEsol": 412.0, "LDA": 432.0}, {"member": "n = 4 (Al40Zn4Ti4N48)", "r²SCAN+rVV10": 388.0, "r²SCAN": 387.0, "PBEsol": 360.0, "LDA": 377.0}, {"member": "n = 8 (Al32Zn8Ti8N48)", "r²SCAN+rVV10": 354.0, "r²SCAN": 353.0, "PBEsol": 331.0, "LDA": 347.0}], "agreement": {"margin": 1.5, "all methods": {"on_each_member's_sign": {"agree": 3, "disagree": 0}, "on_each_pair's_order": {"agree": 3, "disagree": 0}}, "r²SCAN against r²SCAN+rVV10": {"on_each_member's_sign": {"agree": 3, "disagree": 0}, "on_each_pair's_order": {"agree": 3, "disagree": 0}, "mean_difference": -1.0, "mean_absolute_difference_as_percent_of_the_mean_size": 0.3, "mean_absolute_difference_in_changes_between_members_as_percent_of_their_mean_size": 0.0}, "PBEsol against r²SCAN+rVV10": {"on_each_member's_sign": {"agree": 3, "disagree": 0}, "on_each_pair's_order": {"agree": 3, "disagree": 0}, "mean_difference": -27.7, "mean_absolute_difference_as_percent_of_the_mean_size": 7.0, "mean_absolute_difference_in_changes_between_members_as_percent_of_their_mean_size": 10.0}, "LDA against r²SCAN+rVV10": {"on_each_member's_sign": {"agree": 3, "disagree": 0}, "on_each_pair's_order": {"agree": 3, "disagree": 0}, "mean_difference": -10.0, "mean_absolute_difference_as_percent_of_the_mean_size": 2.5, "mean_absolute_difference_in_changes_between_members_as_percent_of_their_mean_size": 5.6}}}]}